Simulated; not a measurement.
{"formula": "Au3Ga", "space_group": "Imm2", "property": "electric field gradients and quadrupole couplings", "method": {"name": "r²SCAN", "program": "dft", "known_error": "These runs use's own PAW data, which differ from the ground state's."}, "notes": ["The gradients are for atoms at rest. Vzz is the tensor's principal value of largest size. A coupling is the size of eQVzz/h, for the isotope's tabulated quadrupole moment Q (Stone, IAEA, INDC(NDS)-0833, 2021). A site's number counts its element's sites in the structure's order.", "Spin–orbit coupling is left out, which can move the gradients at and beside Au. In our tests it moved some heavy elements' by next to nothing, and Bi's in Bi₂Se₃ by over half."], "caution": "Some of these results are doubtful; see the notes after them.", "values": {"sites": {"Au1": {"Vzz_1e21_V_per_m2": 13.2, "asymmetry": 0.12, "Vzz_axis": "along c", "isotope": "197Au", "quadrupole_coupling_size_MHz": 175, "highest_NQR_line_MHz": 87.7}, "Au2": {"Vzz_1e21_V_per_m2": 8.6, "asymmetry": 0.78, "Vzz_axis": "at 42° to its shortest bond (to Ga)", "isotope": "197Au", "quadrupole_coupling_size_MHz": 114, "highest_NQR_line_MHz": 62.4}, "Ga": {"Vzz_1e21_V_per_m2": -3.36, "asymmetry": 0.41, "isotope": "69Ga", "quadrupole_coupling_size_MHz": 13.9, "highest_NQR_line_MHz": 7.14}}}, "structure": {"cell": {"a": 2.878, "b": 9.061, "c": 5.338}, "sites": [["Au", "2a", 0, 0, 0], ["Au", "4d", 0, 0.2214, 0.4004], ["Ga", "2b", 0, 0.5, 0.0713]], "relaxed_in": "r²SCAN", "starting_structure": "a calculated one from the Alexandria database"}, "ground_state": {"method": "r²SCAN", "program": "dft", "energy_above_hull_meV_per_atom": 57, "magnetic_order": "none"}, "notes_on_the_results": {"notes": ["By Löwdin's projections in the DFT code, Au1's d orbitals hold 9.71 electrons, and dxy + dx²−y² − (dxz + dyz)/2 − dz² is +0.04, with z along the axis of Vzz; Au2's d orbitals hold 9.70 electrons, and dxy + dx²−y² − (dxz + dyz)/2 − dz² is +0.03, with z along the axis of Vzz. These counts move charge from anions to cations, so they compare only between sites with like neighbours, and to about 0.03 electron. A positive imbalance makes Vzz more positive, but uneven p orbitals, which aren't counted, often outweigh it.", "The gradient at Au1 and Au2 is less sure than the known error says. Those of linear gold(I) were 11 to 38% too small, and those of square-planar gold(III) up to 1.9 mm/s off, most of all where the measured one is near zero.", "At Ga, a coarser mesh of k-points may change the gradient by up to a quarter, or by 0.04 × 10²¹ V/m² where it is small.", "The remaining notes are on the crystal's structure and ground state.", "Another structure of this formula, one from Alexandria in space group Cmcm, lies 34 meV per atom below the crystal."]}, "run_times": {"this_property": ["r²SCAN single point with electric field gradients (4 atoms, 14,580 k-points): 43 s on 16 vCPUs (Intel Xeon).", "r²SCAN single point with electric field gradients on a coarser k-mesh as a check (4 atoms, 6,000 k-points): 64 s on 4 vCPUs (Intel Xeon).", "r²SCAN single point (4 atoms, 3,072 k-points): 77 s on 4 vCPUs (Intel Xeon).", "Together these used 21 vCPU-minutes."]}}